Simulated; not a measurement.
{"formula": "RaYbF5", "space_group": "C2/c", "property": "electric field gradients and quadrupole couplings", "method": {"name": "r²SCAN", "program": "dft", "known_error": "In our tests on 74 crystals, none a known magnet or with a U, 83 quadrupole couplings lay typically 10% from the measured ones, but small ones can be far off, and in four salts with nearly degenerate d orbitals Fe's Mössbauer splittings were mostly 1.6 to 3 times too large."}, "notes": ["The gradients are for atoms at rest. Vzz is the tensor's principal value of largest size. A site's number counts its element's sites in the structure's order.", "Spin–orbit coupling is left out, which can move the gradients at and beside Yb. In our tests it moved some heavy elements' by next to nothing, and Bi's in Bi₂Se₃ by over half.", "We haven't compared a gradient at Ra with measurement, so the known error doesn't cover it.", "The gradients are those of the magnetic state, whose order, uneven filling of the orbitals or slight distortion can give a site a gradient or an asymmetry that the structure's symmetry forbids. Where it makes a site's atoms differ, the largest is given.", "The remaining notes are on the crystal's structure and ground state.", "One compound that might be among its lowest competing phases, Ra₄Yb₃F₁₇ (structure by analogy, space group P1, with 48 atoms in its primitive cell), went uncalculated, so the energy above the hull may be too low.", "Nearly all the compounds of Ra from which the hull is built are copies of like elements' compounds, so a missing competing phase is likelier than usual.", "r²SCAN binds trivalent Yb too weakly, by about 0.6 eV for each Yb atom beyond its usual error, and divalent YbCl₂ by 0.4, in our tests against measurement. It also puts Yb's filled 4f levels too high, which narrows the gap of a compound of divalent Yb or closes it.", "Beside the open 4f shell of trivalent Ce, Eu or Yb, the gap in r²SCAN usually opens at the 4f levels, and was 4 to 8 times too narrow in our tests on five oxides.", "With spin–orbit coupling a gap in r²SCAN is usually too narrow, so it needn't be nearer the real one than the gap without.", "r²SCAN can choose the wrong magnetic order, or give one to a crystal that really has none."], "caution": "Some of these results are doubtful; see the notes after them.", "values": {"sites": {"Ra": {"Vzz_1e21_V_per_m2": 9.55, "asymmetry": 0.85}, "Yb": {"Vzz_1e21_V_per_m2": null}, "F1": {"Vzz_1e21_V_per_m2": 5.01, "asymmetry": 0.3, "Vzz_axis": "along a"}, "F2": {"Vzz_1e21_V_per_m2": 2.63, "asymmetry": 0.5, "Vzz_axis": "towards a neighbouring Yb"}, "F3": {"Vzz_1e21_V_per_m2": 3.54, "asymmetry": 0.77, "Vzz_axis": "at 31° to its shortest bond (to Yb)"}}}, "structure": {"cell": {"a": 4.476, "b": 16.304, "c": 5.915, "beta": 92.33}, "sites": [["Ra", "4e", 0, 0.1701, 0.25], ["Yb", "4e", 0, 0.4284, 0.25], ["F", "4e", 0, 0.8876, 0.25], ["F", "8f", 0.0141, 0.3205, 0.0196], ["F", "8f", 0.2206, 0.4677, 0.5883]], "relaxed_in": "r²SCAN", "starting_structure": "a guess, made by putting other elements into another crystal's structure, with its cell estimated from like compounds, by learned potentials and a fit to DFT's volumes"}, "ground_state": {"method": "r²SCAN", "program": "dft", "energy_above_hull_meV_per_atom": 10, "magnetic_order": "ferromagnetic", "kind_of_order_is_decided_in_this_method": false}, "notes_on_the_results": {"notes": ["In 10²¹ V/m², Vzz comes out as −9.34 (asymmetry 0.79) at Yb. That isn't given as a value, since the f shell may be partly filled, and this calculation can't be relied on for which of its orbitals are filled.", "By Löwdin's projections, F1's p orbital along the axis of Vzz holds 1.85 electrons, and the two across it 1.89 each on average; F2's p orbital along the axis of Vzz holds 1.86 electrons, and the two across it 1.88 each on average; F3's p orbital along the axis of Vzz holds 1.85 electrons, and the two across it 1.88 each on average. These counts move charge from anions to cations, so they compare only between sites with like neighbours, and to about 0.03 electron. In our tests an imbalance of under 0.2 electron followed the gradient poorly.", "Where the asymmetry is near 1, Vzz's sign and axis say little.", "The remaining notes are on the crystal's structure and ground state.", "The magnetic order is undecided, since the lowest states are too close to rank with confidence.", "The magnetic order is in doubt, since the runs that ranked the orders may have filled the orbitals differently."]}, "run_times": {"this_property": ["r²SCAN single point with electric field gradients (14 atoms, 200 k-points, spin-polarised): 2.0 min on 16 vCPUs (AMD EPYC).", "r²SCAN single point (14 atoms, 200 k-points, spin-polarised): 93 s on 16 vCPUs (Intel Xeon).", "Together these used 57 vCPU-minutes."]}}